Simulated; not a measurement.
{"formula": "Sm3Mn4Sn4", "space_group": "Immm", "property": "Mössbauer parameters", "of": {"nucleus": "119Sn"}, "method": {"name": "r²SCAN", "program": "our DFT code", "known_error": "In our tests its isomer shifts missed 27 measured ones by 0.12 mm/s on average, and its splittings were typically a quarter off, and too large for tin(II)."}, "notes": ["The parameters are for atoms at rest. Velocities are for the γ ray of 23.87 keV. The splitting has the sign of eQVzz, for the excited level's tabulated quadrupole moment Q of −132 mb (Stone, IAEA, INDC(NDS)-0833, 2021). A site's number counts its element's sites in the structure's order.", "The hyperfine field rests on the calculated magnetic order, leaves out its orbital and dipolar parts, and isn't given as a value. At Sb in Pd₂MnSb it was 15% too large (Phys. Rev. C 13, OSTI 7362589).", "The isomer shift is against CaSnO₃ or SnO₂, from the density at the nucleus by a straight line that is fitted to the measured shifts of 27 sites. How well it ranks similar crystals hasn't been tested. Any hyperfine field from the 4f moments of Sm is left out.", "Spin–orbit coupling is left out, which can move the gradients at and beside Sn. In our tests it moved some heavy elements' by next to nothing, and Bi's in Bi₂Se₃ by over half.", "The gradients are those of the magnetic state, whose order, uneven filling of the orbitals or slight distortion can give a site a gradient or an asymmetry that the structure's symmetry forbids.", "The remaining notes are on the crystal's structure and ground state.", "Sm is calculated as trivalent, with its 4f electrons held in the core, so their moment and levels are left out. Its PAW file is pslibrary's, regenerated with an added f projector that was set by agreement with VASP.", "The ground state's values with spin–orbit coupling are our DFT code's without it, plus the changes that VASP finds in r²SCAN, since our DFT code can't add it with our PAW files that hold 4f electrons in the core.", "r²SCAN can give a metal moments that are too large, or that the real one lacks, and can choose the wrong order.", "r²SCAN's large moments on Mn made several metals' volumes over 5% too large in our tests."], "structure": {"cell": {"a": 4.566, "b": 7.484, "c": 14.919}, "sites": [["Sm", "2a", 0, 0, 0], ["Sm", "4j", 0.5, 0, 0.3746], ["Mn", "8l", 0, 0.3122, 0.3254], ["Sn", "4h", 0, 0.1972, 0.5], ["Sn", "4i", 0, 0, 0.2179]], "relaxed_in": "r²SCAN", "starting_structure": "a calculated one from the Materials Project"}, "values": {"sites": {"Sn1": {"isomer_shift_mm_per_s": 1.78, "quadrupole_splitting_mm_per_s": -1.22, "Vzz_1e21_V_per_m2": 14.7, "asymmetry": 0.09, "Vzz_axis": "along b (towards a neighbouring Sn)", "contact_hyperfine_field_T": null}, "Sn2": {"isomer_shift_mm_per_s": 1.61, "quadrupole_splitting_mm_per_s": -0.54, "Vzz_1e21_V_per_m2": 6.0, "asymmetry": 0.71, "Vzz_axis": "along b", "contact_hyperfine_field_T": null}}, "mean_isomer_shift_mm_per_s": 1.7}, "ground_state": {"method": "r²SCAN", "program": "our DFT code", "energy_above_hull_meV_per_atom": 0, "magnetic_order_without_4f_moments": "antiferromagnetic"}, "notes_on_the_results": {"notes": ["At Sn1 the calculation gives a contact hyperfine field of zero.", "At Sn2 the calculation gives a contact hyperfine field of size 11.4 T.", "By Löwdin's projections, Sn1's valence shell holds 1.39 s and 3.28 p electrons, of which the p orbital along the axis of Vzz holds 0.95 electrons, and the two across it 1.17 each on average; Sn2's valence shell holds 1.45 s and 3.62 p electrons, of which the p orbital along the axis of Vzz holds 1.21 electrons, and the two across it 1.21 each on average. These counts move charge from anions to cations, so they compare only between sites with like neighbours, and to about 0.03 electron. In our tests such counts followed large changes of a gradient, but not always those of about 10%. In a few test crystals an s electron was worth about +3.6 mm/s of shift, and a p electron −0.4."]}, "run_times": {"this_property": ["Our DFT code, r²SCAN single point with electric field gradients, 2 runs (11 atoms, spin-polarised): 62 s (432 k-points) and 1.9 min (960 k-points) on 16 vCPUs (AMD EPYC).", "Our DFT code, r²SCAN single point (11 atoms, 432 k-points, spin-polarised): 75 s on 16 vCPUs (AMD EPYC).", "Together these used 67 vCPU-minutes."]}}